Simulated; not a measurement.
{"formula": "PtAu2Sn2Bi2", "space_group": "C2/m", "property": "Mössbauer parameters", "of": {"nucleus": "119Sn"}, "method": {"name": "r²SCAN", "program": "dft", "known_error": "In our tests its isomer shifts missed 27 measured ones by 0.12 mm/s on average, and its splittings were typically a quarter off, and too large for tin(II)."}, "notes": ["The parameters are for atoms at rest. Velocities are for the γ ray of 23.87 keV. The splitting has the sign of eQVzz, for the excited level's tabulated quadrupole moment Q of −132 mb (Stone, IAEA, INDC(NDS)-0833, 2021).", "The isomer shift is against CaSnO₃ or SnO₂, from the density at the nucleus by a straight line that is fitted to the measured shifts of 27 sites. How well it ranks similar crystals hasn't been tested.", "Spin–orbit coupling is left out, which can move the gradients at and beside Pt, Au, Sn and Bi. In our tests it moved some heavy elements' by next to nothing, and Bi's in Bi₂Se₃ by over half."], "structure": {"cell": {"a": 12.512, "b": 4.184, "c": 8.769, "beta": 131.95}, "sites": [["Pt", "2a", 0, 0, 0], ["Au", "4i", 0.1154, 0, 0.7199], ["Sn", "4i", 0.4104, 0, 0.0873], ["Bi", "4i", 0.2787, 0, 0.3783]], "relaxed_in": "r²SCAN", "starting_structure": "a calculated one from the Alexandria database"}, "values": {"sites": {"Sn": {"isomer_shift_mm_per_s": 2.29, "quadrupole_splitting_mm_per_s": -1.49, "Vzz_1e21_V_per_m2": 16.8, "asymmetry": 0.65, "Vzz_axis": "towards a neighbouring Au"}}}, "ground_state": {"method": "r²SCAN", "program": "dft", "energy_above_hull_meV_per_atom": 77, "magnetic_order": "none"}, "notes_on_the_results": {"notes": ["By Löwdin's projections, Sn's valence shell holds 1.67 s and 2.51 p electrons, of which the p orbital along the axis of Vzz holds 0.73 electrons, and the two across it 0.89 each on average. These counts move charge from anions to cations, so they compare only between sites with like neighbours, and to about 0.03 electron. In our tests an imbalance of under 0.2 electron followed the gradient poorly. In a few test crystals an s electron was worth about +3.6 mm/s of shift, and a p electron −0.4.", "The remaining notes are on the crystal's structure and ground state.", "The crystal's relaxation began in space group P-1 with 7 atoms in the primitive cell, and ended within 0.03 Å of the higher symmetry of space group C2/m."]}, "run_times": {"this_property": ["r²SCAN single point with electric field gradients, 2 runs (7 atoms): 24 s (1,200 k-points) and 50 s (2,640 k-points) on 16 vCPUs (AMD EPYC).", "r²SCAN single point (7 atoms, 540 k-points): 18 s on 16 vCPUs (AMD EPYC).", "Together these used 25 vCPU-minutes."]}}